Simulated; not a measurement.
{"formula": "Cd4Te3Se", "space_group": "Pmm2", "property": "point defect", "of": {"defect": "Se on Cd's site", "site": ["Cd", "1a", 0, 0, 0]}, "method": {"name": "r²SCAN+rVV10 supercell at one k-point, searched from several starting structures in PBEsol, corrected for its size, and set against HSE06's band edges", "program": "VASP 6.6.1, with our DFT code for the band edges and the permittivity, and pydefect 0.10.1 for the correction", "known_error": "This sort of defect wasn't checked systematically, but donors' levels deeper than 0.1 eV were 0.4 eV from measured ones on average, and anion vacancies' 0.6 eV; formation energies were 0.5 eV off for Schottky and Frenkel pairs, nearly all in halides, and a like calculation of neutral oxygen vacancies was 0.8 eV off."}, "notes": ["Charges from +4 to −2 were calculated, in a supercell of 48 atoms whose images lie 11.1 Å apart. There, at one mean-value k-point, away from Γ, VASP relaxed 31 defect structures with PBEsol, and then, with r²SCAN+rVV10, the best at each charge that the defect held. A relaxation stops, often at its first step in the second functional, once it is predicted to gain under 4 meV more in the first or 8 meV in the second, and that gain is counted. One that runs out of steps may have up to 50 meV left. The size correction (after Kumagai and Oba) uses a static permittivity of 10.4 to 10.5 by axis. Of three sites it is on the one that is lowest at a charge of +4, by 0.24 and 0.42 eV in PBEsol. Its other charges were started only there, and on another site its levels may differ.", "The remaining notes are on the crystal's structure and ground state.", "Without spin–orbit coupling, a narrow gap in r²SCAN+rVV10 of a compound of Sb, Te, Hg or Tl can be too wide as well as too narrow.", "With spin–orbit coupling a gap in r²SCAN+rVV10 is usually too narrow, so it needn't be nearer the real one than the gap without."], "caution": "Some of these results are doubtful; see the notes after them.", "structure": {"cell": {"a": 4.538, "b": 9.084, "c": 6.394}, "sites": [["Cd", "1a", 0, 0, 0], ["Cd", "1b", 0, 0.5, 0.0353], ["Cd", "2h", 0.5, 0.2618, 0.5], ["Te", "1c", 0.5, 0, 0.2603], ["Te", "2g", 0, 0.2581, 0.7595], ["Se", "1d", 0.5, 0.5, 0.2581]], "relaxed_in": "r²SCAN+rVV10", "starting_structure": "a calculated one from the Materials Project"}, "values": {"host_band_gap_eV": 1.39, "stable_charges": [1, 0, -2], "further_charges_may_be_stable": true, "transition_levels": [{"charges": "+1/0", "above_valence_band_eV": 0.26, "below_conduction_band_eV": 1.14}, {"charges": "0/-2", "above_valence_band_eV": 1.24, "below_conduction_band_eV": 0.15}], "formation_energy_with_fermi_level_at_valence_band_top_eV": {"+2": 1.44, "+1": 1.44, "0": 1.7, "-1": 3.02, "-2": 4.18}, "formation_energy_with_fermi_level_in_mid_gap_eV": 1.7, "growth_for_these_energies": {"favours_the_defect": "most", "chemical_potentials_from_elements_at_0_K_eV": {"Se": -0.42, "Cd": -1.03}, "in_equilibrium_with": ["the phases into which the crystal would decompose, in its place", "elemental Te", "solid CdSe from the Materials Project", "solid CdTe from the Materials Project"]}, "opposite_growth": {"chemical_potentials_from_elements_at_0_K_eV": {"Se": -1.45, "Cd": 0.0}, "in_equilibrium_with": ["the phases into which the crystal would decompose, in its place", "elemental Cd", "solid CdSe from the Materials Project"], "adds_to_formation_energy_eV": 2.07}, "unpaired_electrons": {"+1": 1, "0": 0, "-2": 0}, "capture_of_a_carrier": {"charge_before": 1, "captures": "electron", "zero_phonon_line_eV": 1.14, "relaxation_energy_eV": 0.51, "mean_phonon_energy_meV": 15, "huang_rhys_factor": 33.1, "classical_barrier_to_nonradiative_capture_eV": 0.2, "emission_peak_if_radiative_eV": 0.63, "emission_width_at_300_K_eV": 0.39}}, "ground_state": {"method": "r²SCAN+rVV10", "program": "our DFT code", "energy_above_hull_meV_per_atom": 8, "magnetic_order": "none"}, "notes_on_the_results": {"notes": ["Aligned by the mean electrostatic potential, HSE06's valence-band top lies 0.22 eV below r²SCAN+rVV10's, and its conduction-band bottom 0.20 eV above r²SCAN+rVV10's, whose gap is 0.97 eV with the supercell's settings. These values leave out spin–orbit coupling, which narrows the ground state's gap by 0.21 eV. Unless it is said below, a deep level stays put while those edges move, so its depth changes by that edge's shift.", "The level (0/−2) takes more than one electron at once, but there the charge −1 lies 0.08 eV higher, so near that a negative U isn't shown.", "At a charge of +1, with one unpaired electron and 80% of the atoms' spin on one Te and one Se, it has 4 Te at 2.74 to 3.27 Å, where Cd had 4 Te at 2.81 Å, and lies 0.5 Å off the site. At a charge of 0, it has 3 Te at 2.74 to 2.78 Å, where Cd had 4 Te at 2.81 Å (of which 1 Te is now 3.58 Å away), and lies 1.0 Å off the site. At a charge of −2, it has 1 Cd at 2.63 Å and 2 Te at 2.64 to 2.97 Å, where Cd had 4 Te at 2.81 Å (of which 2 Te are now 3.74 to 3.88 Å away), and lies 1.9 Å off the site, and one Te atom has moved 1.2 Å away from the defect's site.", "At a charge of +2 it or the atoms near it can rearrange, but the best such structure that was found misses being stable by 0.00 eV where it comes nearest: it has 4 Te at 2.78 to 2.81 Å, where Cd had 4 Te at 2.81 Å.", "These energies put the crystal 8 meV per atom above its competing phases of other formulas, which is within the functional's error, so it is taken as level with them, which narrows the chemical potentials' range or fixes them.", "At a charge of +1 the defect can capture an electron from the conduction-band bottom, which frees 1.14 eV. The atoms then move, by 6.1 amu^½ Å in mass-weighted distance, and give 0.51 eV to phonons, so the emission peaks at 0.63 eV. Of that relaxation, 0.06 eV is the correction for the cell's size, mostly for the ions' polarisation beyond it. The motion and its forces are only those within the cell. By the forces that set off that motion, the phonons' mean energy is 15 meV, and so the Huang–Rhys factor is 33. That makes the band 0.21 eV wide at half its height in the cold, and 0.39 eV at 300 K. The two states' parabolas cross 0.20 eV up, which is the classical barrier to capture without light. Any error in HSE06's gap passes into these energies. Stiff modes rule the phonons' mean energy, so the Huang–Rhys factor is a lower bound. In our tests in GaN, this method's emission peaks were 0.15 to 0.9 eV too low.", "That near the conduction-band bottom, and at so high a charge, (0/−2) may not lie in the gap at all, given the error of the correction for the cell's size.", "The level (0/−2) lies inside r²SCAN's own conduction band, and would leave the gap if it moved with that edge to HSE06's. Only the nearest neighbours are listed, so longer bonds may be left out."]}, "run_times": {"this_property": ["Our DFT code, r²SCAN single point, 2 runs (8 atoms): 12 s (36 k-points) and 19 s (140 k-points) on 4 vCPUs.", "Our DFT code, r²SCAN single point with band energies, 3 runs (8 atoms): from 8 s (36 k-points, bands at 4 k-points) to 22 s (36 k-points, bands at 78 k-points) on 4 vCPUs, summing to 50 s.", "Our DFT code, HSE06 single point with band energies (8 atoms, 72 k-points, bands at 1 k-point): 98 s on 16 vCPUs (AMD EPYC).", "Our DFT code, r²SCAN DFPT Γ-point phonons, permittivity and Born charges with their ground state (8 atoms, 96 k-points, 350-point k-mesh for the density and further k-points of its own for the field's response): 18 min on 4 vCPUs (Intel Xeon 6975P-C).", "pydefect, finite-size charge corrections, 30 runs: 2 to 4 s each on 4 vCPUs (AMD EPYC), summing to 76 s.", "Its runs, timed or not, include those on the perfect crystal, and any on an element, but not those behind its hull of competing phases."]}}